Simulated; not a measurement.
{"formula": "RbPmTe2", "space_group": "R-3m", "property": "refractive index and optical absorption", "method": {"name": "r²SCAN+rVV10 by independent particles, moved to HSE06's gap, without excitons, local fields, phonons or spin–orbit coupling", "program": "our DFT code", "known_error": "We have no test with 4f electrons held in the core, and in our tests on 54 other crystals with direct gaps over 1.2 eV, it missed the refractive index measured below the gap by 3% on average."}, "notes": ["The 4f electrons of Pm are held in the core, so every transition from or to them is missing, and the real crystal can absorb light below these onsets.", "The onsets share the error of HSE06's gap. In our tests on six semiconductors with 4f electrons in the core, HSE06's gap was narrower than the measured one, mostly an edge of absorption, by 0.35 eV on average and by up to 0.6.", "Coordinates of k are in the reciprocal axes of the conventional cell.", "The remaining notes are on the crystal's structure and ground state.", "Pm is calculated as trivalent, with its 4f electrons held in the core, so their moment and levels are left out. Its PAW file is pslibrary's, regenerated with an added f projector that was set by agreement with VASP.", "The gap in r²SCAN+rVV10 is typically 20 to 30% too narrow, by our tests.", "With spin–orbit coupling a gap in r²SCAN+rVV10 is usually too narrow, so it needn't be nearer the real one than the gap without.", "The ground state's values with spin–orbit coupling are our DFT code's without it, plus the changes that VASP finds in r²SCAN, since our DFT code can't add it with our PAW files that hold 4f electrons in the core."], "caution": "Some of these results are doubtful; see the notes after them.", "values": {"refractive_index_at_long_wavelengths": 2.48, "electronic_permittivity": 6.13, "refractive_index_at_589_nm": 2.79, "refractive_index_at_589_nm_by_polarisation": {"across c": 2.89, "along c": 2.58}, "birefringence_at_long_wavelengths": 0.166, "birefringence_at_589_nm": 0.308, "abbe_number": null, "onset_of_direct_absorption_at_1_per_μm_eV": 2.73, "onset_above_band_gap_eV": 0.83, "onset_of_direct_absorption_at_10_per_μm_eV": 2.83, "direct_absorption_at_589_nm_per_μm": 0, "efficiency_of_an_ideal_solar_cell_0.5_μm_thick_by_direct_absorption_percent": 5.3}, "structure": {"cell": {"a": 4.58, "c": 25.342}, "sites": [["Rb", "3a", 0, 0, 0], ["Pm", "3b", 0, 0, 0.5], ["Te", "6c", 0, 0, 0.2356]], "relaxed_in": "r²SCAN+rVV10", "starting_structure": "a calculated one from the Alexandria database"}, "ground_state": {"method": "r²SCAN+rVV10", "program": "our DFT code", "energy_above_hull_meV_per_atom": 0, "magnetic_order_without_4f_moments": "none"}, "notes_on_the_results": {"notes": ["Every transition is moved up by 0.44 eV, which makes the least direct gap 2.73 eV, as in HSE06. The band gap in HSE06 is 1.90 eV, and without phonons nothing is absorbed between the two.", "The transition across r²SCAN+rVV10's least direct gap, at the zone-boundary point k = (0, 0.5, 1), is allowed: its Kane energy 2|p|²/m is 2.11 eV, as a mean over polarisations (3.2 across c and 0.00 along c). Another strong transition lies only 0.14 eV higher, and isn't counted.", "The polarisations' onsets lie close together: their spread, from where one reaches 1 per μm to where all do, is 0.08 eV.", "Up to 10 eV, the mean ε₂, smoothed by 0.1 eV, has peaks of 11 at 3.1 eV and 8.7 at 5.2 eV.", "The mean index rises by 0.4333 from 656 to 486 nm, for an Abbe number of 4.1, which doesn't count, since the crystal absorbs at or near those wavelengths.", "Sunlight (AM1.5G) offers 16.9 mA/cm² above the band gap of 1.90 eV, of which a film 500 nm thick on a mirror, with no reflection at its front, absorbs 3.7 by direct transitions. With only the radiative loss of a perfect absorber with that gap, a film's efficiency would be 5.3%. With so indirect a gap a real film also absorbs with a phonon's help, as silicon does, and could be far more efficient.", "Spin–orbit coupling, which is left out, narrows the least direct gap by an estimated 0.21 eV, and may move the onsets by as much.", "The remaining notes are on the crystal's structure and ground state.", "The ground state's band edges weren't searched for again with spin–orbit coupling, so its gap with that may be too wide."]}, "run_times": {"this_property": ["Our DFT code, HSE06 single point with band energies (4 atoms, 64 k-points, bands at 2 k-points): 44 s on 16 vCPUs (Intel Xeon).", "Our DFT code, r²SCAN+rVV10 single point with independent-particle optics (4 atoms, 108 k-points, 58 bands, k·p interpolation between the k-points): 34 s on 4 vCPUs (Intel Xeon).", "Our DFT code, r²SCAN+rVV10 single point with independent-particle optics (4 atoms, 108 k-points, 1 k-point for the optics, 15 empty bands): 18 s on 4 vCPUs (Intel Xeon).", "Together these used 15 vCPU-minutes."]}}